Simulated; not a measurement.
{"formula": "Cs6GaSb3", "space_group": "P2_1/m", "property": "band gap under pressure", "method": {"name": "r²SCAN+rVV10, from cells of slightly less and more volume with the shape and atoms relaxed, at 0 K", "program": "dft", "known_error": "In our tests of r²SCAN on nine mostly stiff crystals without moments, the gap's dE/d ln V was on average 1.0 eV from the measured one and its dE/dP 7 meV per GPa, though a soft crystal's error per GPa can be many times that."}, "notes": ["The slopes leave out spin–orbit coupling, which can change them.", "The remaining notes are on the crystal's structure and ground state.", "Without spin–orbit coupling, a narrow gap in r²SCAN+rVV10 of a compound of Sb, Te, Hg or Tl can be too wide as well as too narrow."], "structure": {"cell": {"a": 10.785, "b": 6.456, "c": 12.675, "beta": 101.21}, "sites": [["Cs", "2e", 0.0437, 0.25, 0.0789], ["Cs", "2e", 0.0522, 0.25, 0.4455], ["Cs", "2e", 0.3692, 0.25, 0.9811], ["Cs", "2e", 0.378, 0.25, 0.3253], ["Cs", "2e", 0.4018, 0.25, 0.6343], ["Cs", "2e", 0.7406, 0.25, 0.2162], ["Ga", "2e", 0.8249, 0.25, 0.7206], ["Sb", "2e", 0.0714, 0.25, 0.7675], ["Sb", "2e", 0.6901, 0.25, 0.876], ["Sb", "2e", 0.7127, 0.25, 0.5178]], "relaxed_in": "r²SCAN+rVV10", "starting_structure": "a measured one from the Crystallography Open Database"}, "values": {"gap_slope_with_pressure_meV_per_GPa": 224, "gap_slope_with_log_volume_eV": -3.34, "least_direct_gap_slope_with_log_volume_eV": -3.37, "hydrostatic_bulk_modulus_GPa": 14.9}, "ground_state": {"method": "r²SCAN+rVV10", "program": "dft", "energy_above_hull_meV_per_atom": 0, "band_gap_eV": 1.0, "band_gap_with_spin_orbit_eV": 0.96, "magnetic_order": "none"}, "notes_on_the_results": {"notes": ["With 2% less and more volume (steps of 0.02 in ln V), and the shape and atoms relaxed, the pressure changes by +0.32 and −0.28 GPa, which is a bulk modulus of 14.9 GPa. Each 1% of volume changes a by 0.40%, b by 0.27% and c by 0.33%, and the angles too.", "The r²SCAN+rVV10 gap changes by +69 meV when squeezed and by −64 meV when stretched, so dE/d ln V is −3.34 eV and dE/dP is 223.6 meV per GPa.", "The least direct gap changes by +70 meV when squeezed and by −65 meV when stretched, so its dE/d ln V is −3.37 eV and its dE/dP is 225.8 meV per GPa."]}, "run_times": {"this_property": ["r²SCAN+rVV10 relaxation in a fixed cell, 9 runs (20 atoms, 50 k-points): from 12 s (1 step) to 50 s (5 steps) on 16 vCPUs (AMD EPYC), summing to 5.4 min.", "r²SCAN+rVV10 single point with band energies, 3 runs (20 atoms, bands at 41 k-points): from 14 s (12 k-points) to 31 s (32 k-points) on 16 vCPUs (AMD EPYC), summing to 62 s.", "Together these used 1.7 vCPU-hours."]}}